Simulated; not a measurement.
{"material": "amorphous Hf₀.₇Si₀.₃O₂ on monolayer MoTe₂", "family": "amorphous insulators on monolayer channels", "design": {"channel": "MoTe2", "host": "Hf", "guest": "Si", "share": 0.3, "nitrogen": 0}, "what": "one cell of amorphous Hf₀.₇Si₀.₃O₂", "formula": "Hf24O68Si10", "method": "Quenched from the melt with the learned potential PET-MAD, which also gave the vibrations, and relaxed with its cell in r²SCAN (our DFT code). The gap with vibrations is from one snapshot, so its difference from the gap at rest is noisy. A gap is at Γ. It passes over one filled level for every 20 anions, and up to as many empty ones that are spread over fewer than ten atoms. The optical permittivity is from r²SCAN in VASP.", "check_against_measurements": {"summary": "This method failed its check, against 20 barriers for holes by photoemission on MoS₂ and WS₂ of one or more layers. A change of insulator was 1.31 eV off (root mean square), where 0.5 was allowed and predicting no change gives 1.28. The values were 1.0 eV off, and the worst, one each of TiO₂ and ZnO, 2.5 eV. Three changes of channel on silica were 0.95 eV off, against 0.57. Six conduction edges by internal photoemission were from 0.4 eV too low to 1.4 eV too high. These figures are from before hydrogen was tethered to the anions in the melt. The channel's gap, which the barrier for electrons subtracts, is unchecked, as are the density, the permittivity and the bonds.", "properties": {}}, "caveats": ["By our own rule, a cell is partly crystallised if its cations' strongest Bragg peak is over half a perfect crystal's. Glassy ones have 0.15 to 0.4 of it, and some lie between.", "The hybrid's gaps of these glasses can miss those of real films by about 2 eV either way. Silica's is 9.9 eV against a measured 8.9 (Afanas'ev and Stesmans, 2000)."], "quench_ps": 14.1, "partly_crystallised": false, "density_g_cm3": 6.469, "optical_permittivity_zz": 3.303, "gap_ev": {"r2scan": 4.989, "hse06": 6.072, "dielectric_dependent_pbe0": 7.329, "dielectric_dependent_pbe0_with_vibrations": 7.135}, "cations": {"Hf": {"anions_around": 5.875, "median_bond_angstrom": 2.081}, "Si": {"anions_around": 4.0, "median_bond_angstrom": 1.624}}, "largest_force_left_ev_angstrom": 0.035, "structure_from_learned_potential": {"lattice_angstrom": [[11.314, 0.0, 0.0], [0.0, 11.314, 0.0], [0.0, 0.0, 11.314]], "sites_fractional": [["Hf", 0.8775, 0.3926, 0.2653], ["O", 0.9014, 0.1257, 0.0391], ["Hf", 0.9685, 0.7157, 0.5842], ["O", 0.3971, 0.7454, 0.2525], ["Si", 0.1, 0.929, 0.6713], ["O", 0.7675, 0.2515, 0.8947], ["O", 0.3257, 0.8891, 0.063], ["Hf", 0.8451, 0.9795, 0.5011], ["O", 0.5254, 0.84, 0.8623], ["O", 0.4348, 0.3137, 0.1497], ["O", 0.5598, 0.9021, 0.2268], ["Hf", 0.3821, 0.9301, 0.2269], ["O", 0.0962, 0.0246, 0.076], ["O", 0.1105, 0.9814, 0.8021], ["O", 0.3405, 0.5587, 0.5386], ["Hf", 0.0321, 0.0898, 0.9181], ["Si", 0.4734, 0.1919, 0.0815], ["Hf", 0.5657, 0.7029, 0.2343], ["Hf", 0.3734, 0.7526, 0.9491], ["Hf", 0.3996, 0.4083, 0.6099], ["O", 0.8632, 0.7978, 0.4584], ["O", 0.388, 0.2801, 0.4998], ["O", 0.4312, 0.0522, 0.6618], ["O", 0.4776, 0.3369, 0.7504], ["O", 0.1378, 0.7887, 0.6648], ["O", 0.4398, 0.2093, 0.9436], ["O", 0.5252, 0.5205, 0.2174], ["O", 0.709, 0.4742, 0.3599], ["O", 0.8818, 0.0652, 0.8228], ["Hf", 0.9227, 0.7438, 0.2948], ["O", 0.1758, 0.7696, 0.9472], ["Si", 0.8593, 0.6538, 0.8776], ["Si", 0.6975, 0.9266, 0.2663], ["Hf", 0.4012, 0.2215, 0.3356], ["O", 0.5592, 0.5135, 0.5904], ["O", 0.2132, 0.877, 0.2696], ["O", 0.3272, 0.7868, 0.4698], ["Hf", 0.1889, 0.3885, 0.8966], ["Hf", 0.7666, 0.1551, 0.7373], ["O", 0.4014, 0.1031, 0.1699], ["Hf", 0.727, 0.477, 0.5386], ["O", 0.9291, 0.6681, 0.0025], ["O", 0.3538, 0.6221, 0.0546], ["Hf", 0.0277, 0.5475, 0.0926], ["O", 0.0165, 0.3389, 0.6427], ["O", 0.1882, 0.9942, 0.58], ["O", 0.2667, 0.5267, 0.2947], ["O", 0.8156, 0.5173, 0.8663], ["Si", 0.9007, 0.2941, 0.5712], ["Hf", 0.3515, 0.9556, 0.5393], ["O", 0.2497, 0.3002, 0.2963], ["O", 0.7759, 0.3302, 0.6443], ["O", 0.083, 0.5697, 0.6407], ["O", 0.9649, 0.9072, 0.6233], ["O", 0.6999, 0.9728, 0.3993], ["Si", 0.1772, 0.4159, 0.3373], ["O", 0.7124, 0.3822, 0.1645], ["O", 0.1585, 0.413, 0.4786], ["O", 0.6104, 0.1617, 0.0895], ["Hf", 0.1452, 0.6724, 0.8008], ["Hf", 0.7352, 0.0828, 0.9988], ["O", 0.7054, 0.9117, 0.9967], ["O", 0.5571, 0.306, 0.3362], ["O", 0.8325, 0.5991, 0.58], ["O", 0.0654, 0.7025, 0.4211], ["O", 0.7416, 0.787, 0.2489], ["O", 0.7729, 0.0185, 0.1859], ["O", 0.0552, 0.4393, 0.2703], ["Hf", 0.3474, 0.471, 0.1292], ["O", 0.2303, 0.4033, 0.7055], ["Hf", 0.1375, 0.8515, 0.1035], ["Hf", 0.759, 0.3985, 0.9795], ["O", 0.3593, 0.4175, 0.9373], ["Hf", 0.467, 0.6782, 0.5397], ["O", 0.9736, 0.8694, 0.1826], ["Hf", 0.2273, 0.7068, 0.3405], ["O", 0.9213, 0.2279, 0.2579], ["O", 0.1816, 0.4345, 0.0748], ["O", 0.0882, 0.529, 0.8955], ["Si", 0.6143, 0.4155, 0.2653], ["O", 0.1093, 0.2395, 0.8933], ["O", 0.635, 0.081, 0.8393], ["Si", 0.4746, 0.3417, 0.8908], ["O", 0.7071, 0.0129, 0.6362], ["O", 0.116, 0.6849, 0.1855], ["O", 0.3845, 0.0409, 0.3867], ["O", 0.7339, 0.7268, 0.8689], ["O", 0.8861, 0.1524, 0.579], ["O", 0.5838, 0.4063, 0.9528], ["O", 0.4885, 0.8366, 0.6172], ["Hf", 0.9487, 0.0631, 0.2054], ["O", 0.881, 0.3725, 0.4546], ["O", 0.9157, 0.4115, 0.077], ["Hf", 0.5609, 0.9636, 0.7252], ["O", 0.9528, 0.0156, 0.3746], ["O", 0.3215, 0.6699, 0.8019], ["O", 0.5726, 0.6847, 0.4077], ["Si", 0.6394, 0.7987, 0.9476], ["O", 0.5636, 0.7239, 0.0442], ["O", 0.9489, 0.7033, 0.7749], ["Si", 0.1197, 0.4355, 0.6138], ["O", 0.8971, 0.5853, 0.2311]]}, "structure_after_r2scan": {"lattice_angstrom": [[11.249, -0.144, 0.133], [-0.144, 11.396, -0.044], [0.133, -0.044, 11.322]], "sites_fractional": [["Hf", 0.8761, 0.3916, 0.2655], ["O", 0.9047, 0.1265, 0.041], ["Hf", 0.9695, 0.7162, 0.5839], ["O", 0.395, 0.7476, 0.2484], ["Si", 0.1027, 0.9295, 0.6719], ["O", 0.7739, 0.2494, 0.8963], ["O", 0.3302, 0.8867, 0.0622], ["Hf", 0.8475, 0.9772, 0.5028], ["O", 0.5288, 0.8362, 0.8617], ["O", 0.4374, 0.3135, 0.1474], ["O", 0.5614, 0.9026, 0.2285], ["Hf", 0.3846, 0.9327, 0.2255], ["O", 0.0987, 0.025, 0.074], ["O", 0.111, 0.9811, 0.8031], ["O", 0.3371, 0.5557, 0.5433], ["Hf", 0.0342, 0.0903, 0.9189], ["Si", 0.476, 0.1923, 0.08], ["Hf", 0.5628, 0.703, 0.2333], ["Hf", 0.3753, 0.7479, 0.9509], ["Hf", 0.3967, 0.4077, 0.6097], ["O", 0.8632, 0.7977, 0.4607], ["O", 0.3788, 0.2817, 0.4973], ["O", 0.4365, 0.0524, 0.6602], ["O", 0.4718, 0.3356, 0.7482], ["O", 0.1405, 0.7914, 0.6654], ["O", 0.4429, 0.2057, 0.9424], ["O", 0.5245, 0.5207, 0.2196], ["O", 0.7066, 0.4741, 0.3633], ["O", 0.8814, 0.0638, 0.8274], ["Hf", 0.9218, 0.7426, 0.2959], ["O", 0.1782, 0.7685, 0.9472], ["Si", 0.8604, 0.6523, 0.8788], ["Si", 0.6989, 0.9246, 0.2684], ["Hf", 0.396, 0.2227, 0.3345], ["O", 0.5571, 0.5143, 0.5894], ["O", 0.2138, 0.8798, 0.2685], ["O", 0.3271, 0.7857, 0.4686], ["Hf", 0.1872, 0.3916, 0.8962], ["Hf", 0.7698, 0.1522, 0.7404], ["O", 0.3992, 0.1031, 0.1666], ["Hf", 0.7252, 0.4733, 0.5415], ["O", 0.9284, 0.6688, 0.0034], ["O", 0.3562, 0.616, 0.0536], ["Hf", 0.0276, 0.5505, 0.0905], ["O", 0.0089, 0.3461, 0.6445], ["O", 0.1937, 0.9959, 0.581], ["O", 0.2644, 0.5314, 0.2943], ["O", 0.8177, 0.5155, 0.868], ["Si", 0.8965, 0.2948, 0.5716], ["Hf", 0.3564, 0.9553, 0.5382], ["O", 0.2497, 0.308, 0.2907], ["O", 0.7701, 0.3268, 0.646], ["O", 0.0851, 0.5734, 0.6388], ["O", 0.9682, 0.9073, 0.6226], ["O", 0.7031, 0.9691, 0.402], ["Si", 0.1747, 0.4195, 0.337], ["O", 0.7103, 0.3851, 0.1646], ["O", 0.154, 0.4123, 0.4779], ["O", 0.6129, 0.1618, 0.0891], ["Hf", 0.1476, 0.6739, 0.7987], ["Hf", 0.7387, 0.0806, 0.999], ["O", 0.7096, 0.9099, 0.994], ["O", 0.5525, 0.3075, 0.3359], ["O", 0.8334, 0.596, 0.5786], ["O", 0.0637, 0.7034, 0.4201], ["O", 0.741, 0.7864, 0.2498], ["O", 0.7745, 0.0169, 0.1865], ["O", 0.0528, 0.4413, 0.2722], ["Hf", 0.3459, 0.4664, 0.1292], ["O", 0.2256, 0.4063, 0.7052], ["Hf", 0.1392, 0.8547, 0.1029], ["Hf", 0.7607, 0.3957, 0.9803], ["O", 0.3587, 0.4102, 0.9391], ["Hf", 0.4623, 0.6782, 0.5428], ["O", 0.9749, 0.8712, 0.1876], ["Hf", 0.227, 0.7104, 0.3367], ["O", 0.9194, 0.2294, 0.2545], ["O", 0.1787, 0.4375, 0.0737], ["O", 0.089, 0.5316, 0.8953], ["Si", 0.6123, 0.4182, 0.267], ["O", 0.1086, 0.2416, 0.8917], ["O", 0.6352, 0.0792, 0.8423], ["Si", 0.4745, 0.3377, 0.8886], ["O", 0.7102, 0.0085, 0.6388], ["O", 0.1146, 0.6886, 0.1843], ["O", 0.3862, 0.0419, 0.3853], ["O", 0.7351, 0.722, 0.8689], ["O", 0.8876, 0.1535, 0.5809], ["O", 0.5861, 0.4024, 0.9474], ["O", 0.4858, 0.8373, 0.6183], ["Hf", 0.9503, 0.0647, 0.2058], ["O", 0.8755, 0.3689, 0.4544], ["O", 0.9167, 0.4123, 0.077], ["Hf", 0.5601, 0.963, 0.7263], ["O", 0.9545, 0.0225, 0.3757], ["O", 0.3248, 0.6683, 0.8005], ["O", 0.5642, 0.6863, 0.4059], ["Si", 0.6415, 0.797, 0.9457], ["O", 0.5636, 0.7239, 0.044], ["O", 0.951, 0.703, 0.7754], ["Si", 0.1175, 0.4392, 0.6138], ["O", 0.8964, 0.5845, 0.2325]]}, "run_times": ["r²SCAN and HSE06 on the channel in our DFT code, 2 runs (3 to 12 atoms): 17 to 235 s each on 16 vCPUs (AMD EPYC, Intel Xeon).", "melt, quench and vibrations of the glass with PET-MAD, 6 runs (102 atoms): 1,969 to 2,621 s each on 4 vCPUs (AMD EPYC).", "r²SCAN relaxation of the glass in our DFT code, 6 runs (102 atoms): 174 to 953 s each on 16 vCPUs (AMD EPYC, Intel Xeon).", "levels of the glass in our DFT code, once with HSE06 and twice with dielectric-dependent PBE0, 6 runs (102 atoms): 341 to 704 s each on 16 vCPUs (AMD EPYC, Intel Xeon).", "melt and quench of the film with PET-MAD, 16 runs (153 atoms): 991 to 2,753 s each on 4 vCPUs (AMD EPYC, Intel Xeon).", "relaxation of the sheet on the film with PET-MAD and D3, 16 runs (189 atoms): 344 to 737 s each on 4 vCPUs (AMD EPYC, Intel Xeon).", "r²SCAN+rVV10 relaxation of the stack in our DFT code, 16 runs (189 atoms): 135 to 258 s each on 16 vCPUs (AMD EPYC, Intel Xeon)."]}